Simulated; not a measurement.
{"material": "monolayer SnS on IrO₂(110)", "family": "contacts to monolayer semiconductors", "design": {"channel": "SnS", "contact": "IrO2", "face": null}, "system": "monolayer SnS on IrO₂(110)", "channel": "SnS", "contact": "IrO₂", "contact_structure": "rutile", "contact_face": "(110)", "method": "One unstrained sheet on a slab of the contact, relaxed in r²SCAN+rVV10 by our DFT code, with 0.1 eV of Gaussian smearing, from a structure that the learned potential PET-MAD had chosen and relaxed. The free sheet's HSE06 band edges, with spin–orbit shifts from r²SCAN in VASP, are placed by the electrostatic potential at the sheet's innermost atoms. The values are the cells' weighted mean.", "check_against_measurements": {"summary": "Against published spectra of 18 monolayers on clean conductors (such as those of Bruix et al.), hole barriers were 0.20 eV off (root mean square, and 0.64 at worst), and the change from one channel to another 0.13 eV off, while three monolayer transistors' electron barriers (Xing et al. and Liu et al.) were 0.16 to 0.63 eV under the calculated ones. The change from one contact to another is much less sure: in those spectra it was 0.23 eV off, no better than predicting no change (0.20), and in devices, mostly of thicker flakes that were calculated as one sheet, it was 0.34 eV off against 0.42, a gain that rests on one laboratory's series, with only 5 of 14 large calculated changes measured at half their size or more. One more measured contact gave no result, as its relaxation didn't settle. A later comparison, with one spectrum each of MoSSe, WSSe, PtTe₂, phosphorene, arsenene and PbI₂ (such as that of Sakano et al.), was worse: their hole barriers were 0.38 eV off (0.73 for phosphorene), and a change of channel 0.41 eV, against 0.73 for predicting none. Beyond those, only the dichalcogenides of Mo and W, PtSe₂, InSe and GaSe were compared. The other properties, the metallic compounds and most of the other contacts weren't.", "properties": {"electron barrier": {"bar": "missed, with an error of 0.23 eV in a change of contact in spectra, against 0.20 for predicting no change, though it met the bar in devices and, over all the spectra, for a change of channel", "least_change_taken_as_resolved": "0.45 eV"}, "hole barrier": {"bar": "missed, with an error of 0.23 eV in a change of contact in spectra, against 0.20 for predicting no change, though it met the bar in devices and, over all the spectra, for a change of channel", "least_change_taken_as_resolved": "0.45 eV"}}, "failed": {"a barrier's change between two contacts, against spectra": "an error in a change of 0.23 eV, against a bar of 0.40 and 0.20 for predicting no change, though it beat that against devices"}}, "limits": "This is an ideal, clean and static contact to an undoped sheet, unlike a metal that is evaporated straight onto one. The free sheet's edges are moved rigidly, which leaves out the contact's screening of the gap and the mixing of their states. Barriers read from transistors can be far lower. Only pure Fe, Co and Ni have spin, and no charge density wave is looked for, though a contact's free top layer can relax into one. The sheet can shift one thin slab's work function by up to about 0.3 eV.", "caution": "Some of these results are doubtful; see the notes after them.", "definitions": "The electron barrier is the sheet's conduction edge less the Fermi level, and the hole barrier the Fermi level less its valence edge. The spacing is between the two facing planes of atoms. The work of separation parts the two without letting either relax.", "free_sheet": {"structure": "puckered", "lattice_A": [3.959, 4.351], "ionisation_energy_eV": 5.134, "electron_affinity_eV": 2.996}, "values": {"electron_barrier_eV": 1.096, "hole_barrier_eV": 1.041, "work_function_of_slab_underside_eV": 6.084, "vacuum_level_change_on_adding_sheet_eV": -1.81, "rigid_work_of_separation_J_per_m2": 2.598, "spacing_between_outer_planes_A": 1.534}, "cells": [{"contact_thickness": "9 planes", "contact_strains": [0.0406, -0.006], "area_A2": 103.35, "weight": 0.5, "values": {"electron_barrier_eV": 1.101, "hole_barrier_eV": 1.037, "work_function_of_slab_underside_eV": 6.091, "vacuum_level_change_on_adding_sheet_eV": -1.808, "rigid_work_of_separation_J_per_m2": 2.613, "spacing_between_outer_planes_A": 1.531}, "largest_force_eV_per_A": 0.024, "structure_from_learned_potential": {"cell_A": [[7.919, 4.351, 0.0], [-7.919, 8.701, 0.0], [0.0, 0.0, 27.469]], "symbols": ["Sn", "Sn", "S", "S", "Sn", "Sn", "S", "S", "Sn", "Sn", "S", "S", "Sn", "Sn", "S", "S", "Sn", "Sn", "S", "S", "Sn", "Sn", "S", "S", "O", "O", "O", "O", "O", "O", "O", "O", "O", "O", "O", "O", "O", "O", "O", "Ir", "Ir", "Ir", "Ir", "Ir", "Ir", "Ir", "Ir", "Ir", "Ir", "O", "O", "O", "O", "O", "O", "O", "O", "O", "O", "O", "O", "O", "O", "O", "O", "O", "O", "O", "O", "Ir", "Ir", "Ir", "Ir", "Ir", "Ir", "Ir", "Ir", "Ir", "Ir", "O", "O", "O", "O", "O", "O", "O", "O", "O", "O", "O", "O", "O", "O", "O", "O", "O", "O", "O", "O", "Ir", "Ir", "Ir", "Ir", "Ir", "Ir", "Ir", "Ir", "Ir", "Ir", "O", "O", "O", "O", "O"], "positions_A": [[-6.548, 15.417, 17.49], [-4.999, 18.372, 19.319], [-6.732, 16.37, 19.823], [-5.731, 17.606, 16.767], [-7.039, 20.39, 17.036], [-5.337, 22.611, 20.469], [-7.268, 20.929, 20.391], [-5.22, 22.539, 17.87], [-3.404, 11.003, 17.005], [-1.348, 13.667, 20.424], [-2.942, 11.692, 19.455], [-1.005, 14.194, 17.914], [-2.812, 15.587, 16.912], [-1.242, 18.44, 20.363], [-3.071, 16.743, 19.518], [-0.472, 18.197, 17.873], [-2.782, 18.947, 16.85], [-0.94, 22.325, 19.645], [-2.641, 20.509, 19.669], [-1.158, 22.943, 16.836], [0.908, 15.682, 17.2], [3.124, 17.685, 20.409], [1.177, 16.109, 19.814], [3.281, 18.359, 17.945], [-4.746, 7.804, 15.542], [-1.61, 7.002, 15.564], [0.084, 0.015, 15.581], [1.519, 6.02, 15.56], [4.79, 5.235, 15.587], [2.107, 1.472, 14.447], [-2.725, 9.304, 14.357], [-1.075, 2.307, 14.492], [0.442, 8.385, 14.396], [3.648, 7.517, 14.416], [1.076, 10.713, 14.599], [-3.657, 5.478, 14.527], [-2.054, 11.592, 14.414], [-0.497, 4.592, 14.53], [2.696, 3.757, 14.477], [3.978, 2.214, 14.443], [-0.836, 9.97, 14.463], [0.818, 3.03, 14.495], [2.347, 9.087, 14.479], [-2.379, 3.86, 14.536], [-6.296, 8.281, 14.355], [-3.196, 7.42, 14.344], [6.359, 4.776, 14.384], [-0.03, 6.492, 14.365], [3.172, 5.636, 14.38], [-4.751, 7.831, 13.186], [-1.584, 6.961, 13.186], [0.0, 0.0, 13.186], [1.584, 6.091, 13.186], [4.751, 5.221, 13.186], [2.376, 9.136, 12.458], [-2.376, 3.916, 12.458], [-0.792, 10.006, 12.458], [0.792, 3.045, 12.458], [3.959, 2.175, 12.458], [1.281, 11.452, 11.245], [-3.47, 6.231, 11.245], [6.032, 3.621, 11.245], [-0.303, 5.361, 11.245], [2.865, 4.491, 11.245], [0.303, 7.691, 11.245], [3.47, 6.82, 11.245], [-2.865, 8.561, 11.245], [-1.281, 1.6, 11.245], [-6.032, 9.431, 11.245], [-4.751, 7.831, 11.249], [-1.584, 6.961, 11.249], [0.0, 0.0, 11.249], [1.584, 6.091, 11.249], [4.751, 5.221, 11.249], [0.792, 9.571, 11.249], [-3.959, 4.351, 11.249], [-2.376, 10.442, 11.249], [-0.792, 3.48, 11.249], [2.376, 2.61, 11.249], [2.376, 9.136, 10.054], [-2.376, 3.916, 10.054], [-0.792, 10.006, 10.054], [0.792, 3.045, 10.054], [3.959, 2.175, 10.054], [1.584, 6.091, 9.327], [4.751, 5.221, 9.327], [-1.584, 6.961, 9.327], [0.0, 13.052, 9.327], [-4.751, 7.831, 9.327], [0.489, 8.407, 8.039], [3.656, 7.536, 8.039], [-2.678, 9.277, 8.039], [-1.095, 2.316, 8.039], [2.073, 1.446, 8.039], [-0.489, 4.645, 8.039], [2.678, 3.775, 8.039], [-3.656, 5.515, 8.039], [-2.073, 11.606, 8.039], [1.095, 10.736, 8.039], [2.376, 9.136, 8.12], [-2.376, 3.916, 8.12], [-0.792, 10.006, 8.12], [0.792, 3.045, 8.12], [3.959, 2.175, 8.12], [0.0, 6.526, 8.12], [3.168, 5.656, 8.12], [-3.168, 7.396, 8.12], [6.335, 4.786, 8.12], [-6.335, 8.266, 8.12], [1.584, 6.091, 7.0], [4.751, 5.221, 7.0], [-1.584, 6.961, 7.0], [0.0, 13.052, 7.0], [-4.751, 7.831, 7.0]]}, "structure_after_dft": {"cell_A": [[7.919, 4.351, 0.0], [-7.919, 8.701, 0.0], [0.0, 0.0, 27.469]], "symbols": ["Sn", "Sn", "S", "S", "Sn", "Sn", "S", "S", "Sn", "Sn", "S", "S", "Sn", "Sn", "S", "S", "Sn", "Sn", "S", "S", "Sn", "Sn", "S", "S", "O", "O", "O", "O", "O", "O", "O", "O", "O", "O", "O", "O", "O", "O", "O", "Ir", "Ir", "Ir", "Ir", "Ir", "Ir", "Ir", "Ir", "Ir", "Ir", "O", "O", "O", "O", "O", "O", "O", "O", "O", "O", "O", "O", "O", "O", "O", "O", "O", "O", "O", "O", "Ir", "Ir", "Ir", "Ir", "Ir", "Ir", "Ir", "Ir", "Ir", "Ir", "O", "O", "O", "O", "O", "O", "O", "O", "O", "O", "O", "O", "O", "O", "O", "O", "O", "O", "O", "O", "Ir", "Ir", "Ir", "Ir", "Ir", "Ir", "Ir", "Ir", "Ir", "Ir", "O", "O", "O", "O", "O"], "positions_A": [[-6.607, 15.458, 17.43], [-5.079, 18.366, 19.263], [-6.756, 16.365, 19.813], [-5.773, 17.652, 16.742], [-7.165, 20.604, 17.184], [-5.268, 22.716, 20.476], [-7.193, 21.035, 20.461], [-5.163, 22.639, 17.892], [-3.367, 11.105, 16.995], [-1.26, 13.802, 20.442], [-2.894, 11.83, 19.431], [-0.952, 14.276, 17.916], [-2.836, 15.578, 16.851], [-1.272, 18.446, 20.303], [-3.103, 16.76, 19.381], [-0.468, 18.172, 17.844], [-2.796, 18.972, 16.844], [-0.942, 22.349, 19.6], [-2.632, 20.528, 19.527], [-1.123, 23.027, 16.82], [0.969, 15.777, 17.22], [3.144, 17.805, 20.374], [1.195, 16.195, 19.828], [3.227, 18.365, 17.896], [-4.737, 7.819, 15.53], [-1.608, 7.008, 15.57], [0.069, -0.003, 15.562], [1.525, 6.019, 15.542], [4.788, 5.21, 15.577], [2.103, 1.458, 14.438], [-2.708, 9.312, 14.358], [-1.077, 2.306, 14.45], [0.441, 8.397, 14.371], [3.622, 7.532, 14.379], [1.085, 10.716, 14.437], [-3.671, 5.502, 14.435], [-2.046, 11.603, 14.364], [-0.49, 4.608, 14.478], [2.696, 3.766, 14.428], [3.977, 2.216, 14.435], [-0.821, 9.99, 14.438], [0.816, 3.037, 14.477], [2.338, 9.114, 14.438], [-2.391, 3.878, 14.478], [-6.295, 8.264, 14.347], [-3.194, 7.434, 14.332], [6.358, 4.778, 14.358], [-0.03, 6.502, 14.347], [3.166, 5.64, 14.362], [-4.751, 7.831, 13.188], [-1.584, 6.961, 13.188], [0.0, 0.0, 13.188], [1.584, 6.091, 13.188], [4.751, 5.221, 13.188], [2.376, 9.136, 12.441], [-2.376, 3.916, 12.441], [-0.792, 10.006, 12.441], [0.792, 3.045, 12.441], [3.959, 2.175, 12.441], [1.281, 11.452, 11.246], [-3.47, 6.231, 11.246], [6.032, 3.621, 11.246], [-0.303, 5.361, 11.246], [2.865, 4.491, 11.246], [0.303, 7.691, 11.246], [3.47, 6.82, 11.246], [-2.865, 8.561, 11.246], [-1.281, 1.6, 11.246], [-6.032, 9.431, 11.246], [-4.751, 7.831, 11.251], [-1.584, 6.961, 11.251], [0.0, 0.0, 11.251], [1.584, 6.091, 11.251], [4.751, 5.221, 11.251], [0.792, 9.571, 11.251], [-3.959, 4.351, 11.251], [-2.376, 10.442, 11.251], [-0.792, 3.48, 11.251], [2.376, 2.61, 11.251], [2.376, 9.136, 10.064], [-2.376, 3.916, 10.064], [-0.792, 10.006, 10.064], [0.792, 3.045, 10.064], [3.959, 2.175, 10.064], [1.584, 6.091, 9.32], [4.751, 5.221, 9.32], [-1.584, 6.961, 9.32], [0.0, 13.052, 9.32], [-4.751, 7.831, 9.32], [0.489, 8.407, 8.087], [3.656, 7.536, 8.087], [-2.678, 9.277, 8.087], [-1.095, 2.316, 8.087], [2.073, 1.446, 8.087], [-0.489, 4.645, 8.087], [2.678, 3.775, 8.087], [-3.656, 5.515, 8.087], [-2.073, 11.606, 8.087], [1.095, 10.736, 8.087], [2.376, 9.136, 8.143], [-2.376, 3.916, 8.143], [-0.792, 10.006, 8.143], [0.792, 3.045, 8.143], [3.959, 2.175, 8.143], [0.0, 6.526, 8.143], [3.168, 5.656, 8.143], [-3.168, 7.396, 8.143], [6.335, 4.786, 8.143], [-6.335, 8.266, 8.143], [1.584, 6.091, 7.003], [4.751, 5.221, 7.003], [-1.584, 6.961, 7.003], [0.0, 13.052, 7.003], [-4.751, 7.831, 7.003]]}}, {"contact_thickness": "12 planes", "contact_strains": [0.0406, -0.006], "area_A2": 103.35, "weight": 0.5, "values": {"electron_barrier_eV": 1.092, "hole_barrier_eV": 1.046, "work_function_of_slab_underside_eV": 6.078, "vacuum_level_change_on_adding_sheet_eV": -1.811, "rigid_work_of_separation_J_per_m2": 2.583, "spacing_between_outer_planes_A": 1.537}, "largest_force_eV_per_A": 0.034, "structure_from_learned_potential": {"cell_A": [[7.919, 4.351, 0.0], [-7.919, 8.701, 0.0], [0.0, 0.0, 30.603]], "symbols": ["Sn", "Sn", "S", "S", "Sn", "Sn", "S", "S", "Sn", "Sn", "S", "S", "Sn", "Sn", "S", "S", "Sn", "Sn", "S", "S", "Sn", "Sn", "S", "S", "O", "O", "O", "O", "O", "O", "O", "O", "O", "O", "O", "O", "O", "O", "O", "Ir", "Ir", "Ir", "Ir", "Ir", "Ir", "Ir", "Ir", "Ir", "Ir", "O", "O", "O", "O", "O", "O", "O", "O", "O", "O", "O", "O", "O", "O", "O", "O", "O", "O", "O", "O", "Ir", "Ir", "Ir", "Ir", "Ir", "Ir", "Ir", "Ir", "Ir", "Ir", "O", "O", "O", "O", "O", "O", "O", "O", "O", "O", "O", "O", "O", "O", "O", "O", "O", "O", "O", "O", "Ir", "Ir", "Ir", "Ir", "Ir", "Ir", "Ir", "Ir", "Ir", "Ir", "O", "O", "O", "O", "O", "O", "O", "O", "O", "O", "Ir", "Ir", "Ir", "Ir", "Ir", "Ir", "Ir", "Ir", "Ir", "Ir", "O", "O", "O", "O", "O", "O", "O", "O", "O", "O", "O", "O", "O", "O", "O"], "positions_A": [[-1.194, 12.034, 20.044], [0.672, 15.369, 22.781], [-1.038, 13.558, 22.832], [0.415, 15.971, 19.969], [-1.83, 17.093, 20.138], [0.248, 19.749, 23.575], [-1.361, 17.776, 22.586], [0.567, 20.278, 21.061], [2.492, 8.679, 20.339], [4.72, 10.742, 23.533], [2.767, 9.151, 22.957], [4.866, 11.387, 21.066], [2.953, 12.79, 20.632], [4.505, 15.749, 22.46], [2.782, 13.74, 22.97], [3.771, 14.984, 19.911], [2.454, 17.746, 20.146], [4.172, 20.007, 23.603], [2.246, 18.318, 23.548], [4.282, 19.91, 21.005], [6.689, 12.984, 20.047], [8.279, 15.806, 23.516], [6.436, 14.123, 22.655], [9.024, 15.579, 21.017], [-4.818, 7.743, 18.701], [-1.546, 6.973, 18.725], [-0.032, 0.036, 18.708], [1.664, 6.108, 18.722], [4.759, 5.192, 18.682], [2.029, 1.423, 17.541], [-2.688, 9.256, 17.542], [-1.142, 2.339, 17.486], [0.509, 8.397, 17.63], [3.689, 7.565, 17.583], [1.084, 10.68, 17.673], [-3.64, 5.495, 17.612], [-2.072, 11.565, 17.678], [-0.471, 4.629, 17.548], [2.661, 3.755, 17.774], [3.932, 2.122, 17.622], [-0.798, 9.949, 17.666], [0.745, 3.006, 17.6], [2.401, 9.119, 17.631], [-2.357, 3.953, 17.578], [-6.365, 8.229, 17.507], [-3.164, 7.374, 17.522], [6.306, 4.804, 17.486], [0.023, 6.517, 17.52], [3.207, 5.674, 17.497], [-4.751, 7.831, 16.329], [-1.584, 6.961, 16.329], [0.0, 0.0, 16.329], [1.584, 6.091, 16.329], [4.751, 5.221, 16.329], [2.376, 9.136, 15.594], [-2.376, 3.916, 15.594], [-0.792, 10.006, 15.594], [0.792, 3.045, 15.594], [3.959, 2.175, 15.594], [1.281, 11.452, 14.397], [-3.47, 6.231, 14.397], [6.032, 3.621, 14.397], [-0.303, 5.361, 14.397], [2.865, 4.491, 14.397], [0.303, 7.691, 14.397], [3.47, 6.82, 14.397], [-2.865, 8.561, 14.397], [-1.281, 1.6, 14.397], [-6.032, 9.431, 14.397], [-4.751, 7.831, 14.398], [-1.584, 6.961, 14.398], [0.0, 0.0, 14.398], [1.584, 6.091, 14.398], [4.751, 5.221, 14.398], [0.792, 9.571, 14.398], [-3.959, 4.351, 14.398], [-2.376, 10.442, 14.398], [-0.792, 3.48, 14.398], [2.376, 2.61, 14.398], [2.376, 9.136, 13.204], [-2.376, 3.916, 13.204], [-0.792, 10.006, 13.204], [0.792, 3.045, 13.204], [3.959, 2.175, 13.204], [1.584, 6.091, 12.443], [4.751, 5.221, 12.443], [-1.584, 6.961, 12.443], [0.0, 13.052, 12.443], [-4.751, 7.831, 12.443], [0.489, 8.407, 11.24], [3.656, 7.536, 11.24], [-2.678, 9.277, 11.24], [-1.095, 2.316, 11.24], [2.073, 1.446, 11.24], [-0.489, 4.645, 11.24], [2.678, 3.775, 11.24], [-3.656, 5.515, 11.24], [-2.073, 11.606, 11.24], [1.095, 10.736, 11.24], [2.376, 9.136, 11.247], [-2.376, 3.916, 11.247], [-0.792, 10.006, 11.247], [0.792, 3.045, 11.247], [3.959, 2.175, 11.247], [0.0, 6.526, 11.247], [3.168, 5.656, 11.247], [-3.168, 7.396, 11.247], [6.335, 4.786, 11.247], [-6.335, 8.266, 11.247], [1.584, 6.091, 10.056], [4.751, 5.221, 10.056], [-1.584, 6.961, 10.056], [0.0, 13.052, 10.056], [-4.751, 7.831, 10.056], [0.792, 3.045, 9.327], [-3.959, 10.877, 9.327], [-2.376, 3.916, 9.327], [-0.792, 10.006, 9.327], [2.376, 9.136, 9.327], [1.584, 6.091, 8.121], [4.751, 5.221, 8.121], [-1.584, 6.961, 8.121], [0.0, 13.052, 8.121], [-4.751, 7.831, 8.121], [-0.792, 3.48, 8.121], [2.376, 2.61, 8.121], [3.959, 8.701, 8.121], [-2.376, 10.442, 8.121], [0.792, 9.571, 8.121], [-0.303, 5.361, 8.04], [2.865, 4.491, 8.04], [-3.47, 6.231, 8.04], [6.032, 3.621, 8.04], [1.281, 11.452, 8.04], [-1.281, 1.6, 8.04], [-6.032, 9.431, 8.04], [3.47, 6.82, 8.04], [-2.865, 8.561, 8.04], [0.303, 7.691, 8.04], [0.792, 3.045, 7.0], [-3.959, 10.877, 7.0], [-2.376, 3.916, 7.0], [-0.792, 10.006, 7.0], [2.376, 9.136, 7.0]]}, "structure_after_dft": {"cell_A": [[7.919, 4.351, 0.0], [-7.919, 8.701, 0.0], [0.0, 0.0, 30.603]], "symbols": ["Sn", "Sn", "S", "S", "Sn", "Sn", "S", "S", "Sn", "Sn", "S", "S", "Sn", "Sn", "S", "S", "Sn", "Sn", "S", "S", "Sn", "Sn", "S", "S", "O", "O", "O", "O", "O", "O", "O", "O", "O", "O", "O", "O", "O", "O", "O", "Ir", "Ir", "Ir", "Ir", "Ir", "Ir", "Ir", "Ir", "Ir", "Ir", "O", "O", "O", "O", "O", "O", "O", "O", "O", "O", "O", "O", "O", "O", "O", "O", "O", "O", "O", "O", "Ir", "Ir", "Ir", "Ir", "Ir", "Ir", "Ir", "Ir", "Ir", "Ir", "O", "O", "O", "O", "O", "O", "O", "O", "O", "O", "O", "O", "O", "O", "O", "O", "O", "O", "O", "O", "Ir", "Ir", "Ir", "Ir", "Ir", "Ir", "Ir", "Ir", "Ir", "Ir", "O", "O", "O", "O", "O", "O", "O", "O", "O", "O", "Ir", "Ir", "Ir", "Ir", "Ir", "Ir", "Ir", "Ir", "Ir", "Ir", "O", "O", "O", "O", "O", "O", "O", "O", "O", "O", "O", "O", "O", "O", "O"], "positions_A": [[-1.213, 12.024, 19.986], [0.643, 15.392, 22.732], [-1.048, 13.569, 22.649], [0.462, 16.067, 19.956], [-1.783, 17.197, 20.127], [0.321, 19.892, 23.567], [-1.314, 17.921, 22.564], [0.632, 20.366, 21.043], [2.555, 8.818, 20.351], [4.727, 10.848, 23.505], [2.779, 9.236, 22.956], [4.816, 11.412, 21.027], [2.9, 12.853, 20.56], [4.424, 15.75, 22.405], [2.746, 13.754, 22.946], [3.73, 15.048, 19.875], [2.336, 17.999, 20.322], [4.233, 20.105, 23.603], [2.307, 18.422, 23.573], [4.342, 20.026, 21.024], [6.669, 12.973, 19.979], [8.235, 15.842, 23.434], [6.404, 14.155, 22.525], [9.037, 15.568, 20.971], [-4.809, 7.761, 18.67], [-1.547, 6.954, 18.704], [-0.026, 0.046, 18.697], [1.651, 6.086, 18.688], [4.765, 5.208, 18.66], [2.026, 1.436, 17.502], [-2.712, 9.274, 17.509], [-1.123, 2.35, 17.491], [0.506, 8.398, 17.578], [3.687, 7.548, 17.57], [1.092, 10.699, 17.606], [-3.64, 5.506, 17.556], [-2.088, 11.592, 17.566], [-0.463, 4.642, 17.493], [2.668, 3.753, 17.56], [3.922, 2.154, 17.567], [-0.807, 9.969, 17.603], [0.764, 3.029, 17.567], [2.4, 9.128, 17.604], [-2.358, 3.956, 17.565], [-6.364, 8.242, 17.476], [-3.169, 7.381, 17.49], [6.308, 4.822, 17.461], [0.023, 6.518, 17.486], [3.207, 5.652, 17.476], [-4.751, 7.831, 16.319], [-1.584, 6.961, 16.319], [0.0, 0.0, 16.319], [1.584, 6.091, 16.319], [4.751, 5.221, 16.319], [2.376, 9.136, 15.572], [-2.376, 3.916, 15.572], [-0.792, 10.006, 15.572], [0.792, 3.045, 15.572], [3.959, 2.175, 15.572], [1.281, 11.452, 14.388], [-3.47, 6.231, 14.388], [6.032, 3.621, 14.388], [-0.303, 5.361, 14.388], [2.865, 4.491, 14.388], [0.303, 7.691, 14.388], [3.47, 6.82, 14.388], [-2.865, 8.561, 14.388], [-1.281, 1.6, 14.388], [-6.032, 9.431, 14.388], [-4.751, 7.831, 14.391], [-1.584, 6.961, 14.391], [0.0, 0.0, 14.391], [1.584, 6.091, 14.391], [4.751, 5.221, 14.391], [0.792, 9.571, 14.391], [-3.959, 4.351, 14.391], [-2.376, 10.442, 14.391], [-0.792, 3.48, 14.391], [2.376, 2.61, 14.391], [2.376, 9.136, 13.214], [-2.376, 3.916, 13.214], [-0.792, 10.006, 13.214], [0.792, 3.045, 13.214], [3.959, 2.175, 13.214], [1.584, 6.091, 12.44], [4.751, 5.221, 12.44], [-1.584, 6.961, 12.44], [0.0, 13.052, 12.44], [-4.751, 7.831, 12.44], [0.489, 8.407, 11.257], [3.656, 7.536, 11.257], [-2.678, 9.277, 11.257], [-1.095, 2.316, 11.257], [2.073, 1.446, 11.257], [-0.489, 4.645, 11.257], [2.678, 3.775, 11.257], [-3.656, 5.515, 11.257], [-2.073, 11.606, 11.257], [1.095, 10.736, 11.257], [2.376, 9.136, 11.26], [-2.376, 3.916, 11.26], [-0.792, 10.006, 11.26], [0.792, 3.045, 11.26], [3.959, 2.175, 11.26], [0.0, 6.526, 11.26], [3.168, 5.656, 11.26], [-3.168, 7.396, 11.26], [6.335, 4.786, 11.26], [-6.335, 8.266, 11.26], [1.584, 6.091, 10.076], [4.751, 5.221, 10.076], [-1.584, 6.961, 10.076], [0.0, 13.052, 10.076], [-4.751, 7.831, 10.076], [0.792, 3.045, 9.33], [-3.959, 10.877, 9.33], [-2.376, 3.916, 9.33], [-0.792, 10.006, 9.33], [2.376, 9.136, 9.33], [1.584, 6.091, 8.153], [4.751, 5.221, 8.153], [-1.584, 6.961, 8.153], [0.0, 13.052, 8.153], [-4.751, 7.831, 8.153], [-0.792, 3.48, 8.153], [2.376, 2.61, 8.153], [3.959, 8.701, 8.153], [-2.376, 10.442, 8.153], [0.792, 9.571, 8.153], [-0.303, 5.361, 8.096], [2.865, 4.491, 8.096], [-3.47, 6.231, 8.096], [6.032, 3.621, 8.096], [1.281, 11.452, 8.096], [-1.281, 1.6, 8.096], [-6.032, 9.431, 8.096], [3.47, 6.82, 8.096], [-2.865, 8.561, 8.096], [0.303, 7.691, 8.096], [0.792, 3.045, 7.014], [-3.959, 10.877, 7.014], [-2.376, 3.916, 7.014], [-0.792, 10.006, 7.014], [2.376, 9.136, 7.014]]}}], "notes_on_the_results": {"notes": ["in the first cell, the atoms of the sheet's lowest plane lie from 1.29 to 1.87 Å over the contact's top plane, and the barriers are means over places that differ by up to 0.55 eV", "in the second cell, the atoms of the sheet's lowest plane lie from 1.30 to 1.88 Å over the contact's top plane, and the barriers are means over places that differ by up to 0.55 eV", "a bond in the sheet has changed by over 10%, so the barriers only say where the free sheet's edges would lie"]}, "run_times": ["starting structure from the learned potential PET-MAD, 2 runs (114 to 144 atoms): 154 to 173 s each on 16 vCPUs (AMD EPYC).", "r²SCAN+rVV10 relaxation in our DFT code, 2 runs (114 to 144 atoms): 331 to 587 s each on 60 vCPUs (AMD EPYC).", "r²SCAN+rVV10 single point in our DFT code, 2 runs (114 to 144 atoms): 128 to 207 s each on 60 vCPUs (AMD EPYC).", "r²SCAN+rVV10 single points on the whole and its two parts in our DFT code, 2 runs (114 to 144 atoms): 131 to 238 s each on 60 vCPUs (AMD EPYC)."]}